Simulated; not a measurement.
{"formula": "Na3Si17", "space_group": "Fd-3m", "property": "sound speeds, the Debye temperature, and rough estimates of the thermal conductivity", "method": {"name": "Christoffel's equation for sound, starting from the crystal as relaxed in r²SCAN", "program": "dft", "in_general": "The elastic constants, from strained cells in the ground state's own method, give the speeds and the Debye temperature. Cahill's model gives the conductivity of a glass, and Slack's formula a rough one for the crystal, with no scattering calculated and the anharmonicity guessed from Poisson's ratio. In our test on 51 measured crystals, with r²SCAN's elastic constants, Slack's was typically off by a factor of 2.6, either way. The ground state's own program gives the stresses. Our own scripts fit the elastic constants to them, and apply the published formulas."}, "caution": "Some of these results are doubtful; see the notes after them.", "values": {"longitudinal_sound_speed_of_a_polycrystal_in_km/s": null, "shear_sound_speed_of_a_polycrystal_in_km/s": null, "Debye_mean_of_the_sound_speeds_in_km/s": null, "highest_sound_speed_in_any_direction_in_km/s": null, "lowest_sound_speed_in_any_direction_in_km/s": null, "acoustic_impedance_of_a_polycrystal_in_MRayl": null, "Debye_temperature_from_the_elastic_constants_in_K": null, "least_lattice_thermal_conductivity_at_300_K_by_Cahill's_model_in_W/(m_K)": null, "lattice_thermal_conductivity_at_300_K_by_Slack's_formula_in_W/(m_K)": null}, "structure": {"origin_choice": 2, "cell": {"a": 14.716}, "sites": [["Na", "8a", 0.125, 0.125, 0.125], ["Na", "16d", 0.5, 0.5, 0.5], ["Si", "8b", 0.375, 0.375, 0.375], ["Si", "32e", 0.2821, 0.2821, 0.2821], ["Si", "96g", 0.0674, 0.0674, 0.8712]], "relaxed_in": "r²SCAN", "starting_structure": "a measured one from the Crystallography Open Database"}, "notes_on_the_results": {"notes": ["Sound, from the elastic constants by the DFT code's r²SCAN: there are no speeds to give.", "Stiffness: a strain of about 2% moves atoms by up to 0.55 Å, too far for the stresses to be taken as linear in it, so there are no reliable elastic constants. The crystal is very soft along that motion, or unstable. Atoms of the site Na1 move furthest, one of them roughly along b, under the strain ε₂ = +2%, ε₅ = −3%.", "A linear fit to the stresses all the same gives, in GPa, C₁₁ = 146, C₁₂ = 48.0, C₄₄ = 48.9 (atoms relaxed under strains of about 2%). Hill's mean of those gives a bulk modulus of 80.6 GPa and a shear modulus of 48.9 GPa. These numbers may be far off, and don't count as results."]}, "run_times": {"this_calculation": ["r²SCAN relaxation in a fixed cell for the elastic constants, 2 runs (40 atoms, 7×7×7 k-mesh): 2.8 min (8 steps) and 6.2 min (13 steps) on 16 vCPUs (AMD EPYC)."]}}